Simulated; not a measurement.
{"formula": "Sc2AgSn", "space_group": "Fm-3m", "property": "Bader charges", "method": {"name": "r²SCAN, with Bader's analysis of the density", "program": "our DFT code", "known_error": "In our tests on over 100 crystals, our DFT code's and VASP's mean charges of an element differed by 0.01 e in the median, and by about 0.3 e at most, in perchlorates, where our DFT code's match a calculation with all the electrons."}, "notes": ["A Bader charge is not an oxidation state: in a salt it's usually smaller, and in an alloy it also counts how the atoms share the space.", "Our own script averages the atoms' charges, and gives any maximum of the density on a bond between two like atoms of a non-metal or metalloid to those atoms.", "Electrons between the atoms, as in an electride, count as an atom's unless the density has a maximum there.", "The values leave out spin–orbit coupling.", "The remaining notes are on the crystal's structure and ground state.", "r²SCAN can give a metal moments that are too large, or that the real one lacks, and can choose the wrong order."], "values": {"mean_charges_e": {"Sc": 1.39, "Ag": -1.11, "Sn": -1.66}, "mean_basin_volumes_Å3": {"Sc": 12.8, "Ag": 25.8, "Sn": 33.1}}, "structure": {"cell": {"a": 6.968}, "sites": [["Sc", "8c", 0.25, 0.25, 0.25], ["Ag", "4a", 0, 0, 0], ["Sn", "4b", 0.5, 0.5, 0.5]], "relaxed_in": "r²SCAN", "starting_structure": "a calculated one from the Alexandria database"}, "ground_state": {"method": "r²SCAN", "program": "our DFT code", "energy_above_hull_meV_per_atom": 73, "magnetic_order": "ferromagnetic"}, "run_times": {"this_property": ["Our DFT code, r²SCAN single point with Bader charges (4 atoms, 14×14×14 k-mesh, spin-polarised): 48 s on 4 vCPUs (Intel Xeon)."]}}